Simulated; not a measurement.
{"formula": "Au6Ga2Sn", "space_group": "C2/m", "property": "Mössbauer parameters", "of": {"nucleus": "119Sn"}, "method": {"name": "r²SCAN", "program": "dft", "known_error": "In our tests its isomer shifts missed 27 measured ones by 0.12 mm/s on average, and its splittings were typically a quarter off, and too large for tin(II)."}, "notes": ["The parameters are for atoms at rest. Velocities are for the γ ray of 23.87 keV. The splitting has the sign of eQVzz, for the excited level's tabulated quadrupole moment Q of −132 mb (Stone, IAEA, INDC(NDS)-0833, 2021).", "The isomer shift is against CaSnO₃ or SnO₂, from the density at the nucleus by a straight line that is fitted to the measured shifts of 27 sites. How well it ranks similar crystals hasn't been tested.", "Spin–orbit coupling is left out, which can move the gradients at and beside Au and Sn. In our tests it moved some heavy elements' by next to nothing, and Bi's in Bi₂Se₃ by over half."], "values": {"sites": {"Sn": {"isomer_shift_mm_per_s": 2.11, "quadrupole_splitting_mm_per_s": -1.48, "Vzz_1e21_V_per_m2": 17.7, "asymmetry": 0.21, "Vzz_axis": "at 78° to its shortest bond (to Au)"}}}, "structure": {"cell": {"a": 8.173, "b": 4.613, "c": 9.316, "beta": 100.02}, "sites": [["Au", "4i", 0.098, 0, 0.7138], ["Au", "4i", 0.3511, 0, 0.0883], ["Au", "4i", 0.4079, 0, 0.6217], ["Ga", "4i", 0.2428, 0, 0.3518], ["Sn", "2a", 0, 0, 0]], "relaxed_in": "r²SCAN", "starting_structure": "a calculated one from the Alexandria database"}, "ground_state": {"method": "r²SCAN", "program": "dft", "energy_above_hull_meV_per_atom": 56, "magnetic_order": "none"}, "notes_on_the_results": {"notes": ["By Löwdin's projections, Sn's valence shell holds 1.64 s and 2.82 p electrons, of which the p orbital along the axis of Vzz holds 0.75 electrons, and the two across it 1.03 each on average. These counts move charge from anions to cations, so they compare only between sites with like neighbours, and to about 0.03 electron. In our tests such counts followed large changes of a gradient, but not always those of about 10%. In a few test crystals an s electron was worth about +3.6 mm/s of shift, and a p electron −0.4."]}, "run_times": {"this_property": ["r²SCAN single point with electric field gradients, 2 runs (9 atoms): 22 s (1,080 k-points) and 24 s (2,400 k-points) on 16 vCPUs (AMD EPYC).", "r²SCAN single point (9 atoms, 540 k-points): 17 s on 16 vCPUs (AMD EPYC).", "Together these used 17 vCPU-minutes."]}}